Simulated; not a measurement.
{"formula": "Na5CmO4", "space_group": "Immm", "property": "refractive index and optical absorption", "method": {"name": "r²SCAN by independent particles, moved to HSE06's gap, without excitons, local fields, phonons or spin–orbit coupling", "program": "dft", "known_error": "We have no test on magnets, and in our tests on 54 other crystals with direct gaps over 1.2 eV, it missed the refractive index measured below the gap by 3% on average."}, "notes": ["In a magnet one shift for all transitions is crude, and those within an ion's own shell, which colour many such crystals, are missing. If p, d or f levels of Cm form a band edge, spin–orbit coupling mixes them, which can brighten a weak or forbidden transition, though not one that parity forbids, and can shrink the spread between polarisations. r²SCAN misplaces the f levels of Cm, so the transitions from or to them are unreliable.", "Spin–orbit coupling, which is left out, narrows the band gap by an estimated 0.44 eV, and may move the onsets by as much. A solar cell's efficiency could be far from this one.", "The onsets share the error of HSE06's gap. We have no test on such magnets, and in our tests on four magnetic dioxides of actinides HSE06 missed the measured gap by 0.3 eV on average.", "The remaining notes are on the crystal's structure and ground state.", "Nearly all the compounds of Cm from which the hull is built are copies of like elements' compounds, so a missing competing phase is likelier than usual.", "The gap in r²SCAN is typically 20 to 30% too narrow, by our tests.", "With spin–orbit coupling a gap in r²SCAN is usually too narrow, so it needn't be nearer the real one than the gap without.", "r²SCAN can choose the wrong magnetic order, or give one to a crystal that really has none."], "values": {"refractive_index_at_long_wavelengths": 1.78, "electronic_permittivity": 3.17, "refractive_index_at_589_nm": 1.84, "refractive_index_at_589_nm_by_polarisation": {"along a": 1.86, "along b": 1.79, "along c": 1.88}, "birefringence_at_long_wavelengths": 0.068, "birefringence_at_589_nm": 0.086, "abbe_number": null, "onset_of_direct_absorption_at_1_per_μm_eV": 2.86, "onset_above_band_gap_eV": 0.22, "onset_of_direct_absorption_at_10_per_μm_eV": 4.43, "direct_absorption_at_589_nm_per_μm": 0, "efficiency_of_an_ideal_solar_cell_0.5_μm_thick_by_direct_absorption_percent": 6.4}, "structure": {"cell": {"a": 3.591, "b": 6.382, "c": 12.965}, "sites": [["Na", "2a", 0, 0, 0], ["Na", "8l", 0, 0.2347, 0.3251], ["Cm", "2d", 0.5, 0, 0.5], ["O", "4h", 0, 0.2451, 0.5], ["O", "4j", 0.5, 0, 0.3104]], "relaxed_in": "r²SCAN", "starting_structure": "a guess, made by putting other elements into another crystal's structure, with its cell estimated from like compounds, by learned potentials and a fit to DFT's volumes"}, "ground_state": {"method": "r²SCAN", "program": "dft", "energy_above_hull_meV_per_atom": 45, "magnetic_order": "antiferromagnetic"}, "notes_on_the_results": {"notes": ["Every transition is moved up by 1.20 eV, which makes the least direct gap 2.70 eV, as in HSE06. The band gap in HSE06 is 2.64 eV, and without phonons nothing is absorbed between the two.", "The transition across r²SCAN's least direct gap is weak: its Kane energy 2|p|²/m is 0.22 eV, as a mean over polarisations (0.00 along a, 0.65 along b and 0.00 along c). No transition at that point up to 3.0 eV higher has a mean Kane energy of 1 eV.", "Some polarisation reaches 1 per μm at 2.74 eV, and at 2.92 eV all of them do, a spread of 0.18 eV. By axis, it is first reached at 2.92 eV along a, 2.74 eV along b and 2.85 eV along c.", "Up to 10 eV, the mean ε₂, smoothed by 0.1 eV, has peaks of 2.9 at 6.0 eV, 3.2 at 7.2 eV and 2.5 at 9.4 eV.", "The mean index rises by 0.0641 from 656 to 486 nm, for an Abbe number of 13.2, which doesn't count, since the crystal absorbs at or near those wavelengths.", "Sunlight (AM1.5G) offers 4.6 mA/cm² above the band gap of 2.64 eV, of which a film 500 nm thick on a mirror, with no reflection at its front, absorbs 3.0 by direct transitions. With only the radiative loss of a perfect absorber with that gap, a film's efficiency would be 6.4%."]}, "run_times": {"this_property": ["HSE06 single point with band energies (20 atoms, 3×3×3 k-mesh, bands at 6 k-points, spin-polarised): 4.4 min on 16 vCPUs (Intel Xeon).", "r²SCAN single point with independent-particle optics, 2 runs (20 atoms, 162 k-points, spin-polarised): 53 s (1 k-point for the optics, 54 empty bands) and 14 min (87 empty bands, k·p interpolation between the k-points) on 16 vCPUs (Intel Xeon).", "Together these used 5.2 vCPU-hours."]}}